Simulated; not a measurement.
{"formula": "Ba4RhAs", "space_group": "P2_1/c", "property": "orbital make-up of the electronic states", "method": {"name": "r²SCAN, with Löwdin's projections of the states", "program": "our DFT code", "known_error": "In our tests on 61 crystals, our DFT code and VASP agreed within 0.05 eV on a centre and 1 point on a share nine times in ten, but another choice of orbitals often changes a share by 10 to 60% of itself, and typically moves a centre by 0.1 eV, or by 0.3 for an early metal's d and 0.7 for a metal's p."}, "notes": ["Our DFT code projects the states on free atoms' orbitals, made orthogonal by Löwdin's method, and our own script averages over energy, so counts and shares are approximate."], "caution": "Some of these results are doubtful; see the notes after them.", "structure": {"cell": {"a": 8.931, "b": 7.569, "c": 8.929, "beta": 115.86}, "sites": [["Ba", "4e", 0.1448, 0.2101, 0.3302], ["Ba", "4e", 0.3326, 0.694, 0.6422], ["Rh", "2a", 0, 0, 0], ["As", "2d", 0.5, 0, 0.5]], "relaxed_in": "r²SCAN", "starting_structure": "a calculated one from the Alexandria database"}, "values": {"filled_shells": null, "shares_at_the_fermi_level_percent": null}, "ground_state": {"method": "r²SCAN", "program": "our DFT code", "energy_above_hull_meV_per_atom": 78, "magnetic_order": "ferromagnetic", "kind_of_order_is_decided_in_this_method": false}, "notes_on_the_results": {"notes": ["A run for this analysis departs from the ground state's: a moment differs by 0.78 μB. So one of the two isn't converged, or they are in different states. For that reason its figures, which follow, don't count as the crystal's values. Filled states per atom, of the shells that this analysis covers, with their centre, and in brackets their mean energies around the 10% and the 90% mark: Ba 5p, 6.0 electrons at −14.11 eV (−14.34 to −13.89); Rh 4d, 9.1 electrons at −1.62 eV (−1.88 to −1.28); As 4s, 1.9 electrons at −9.73 eV (−10.99 to −9.11); As 4p, 4.9 electrons at −1.82 eV (−2.49 to −1.13). Energies are from the Fermi level, and states are counted down to −12 eV, or −17 for Ba 5p, As 4s and As 4p. A shell may have gaps between its marks, and a little weight in a distant band can pull either one far out.", "A run for this analysis departs from the ground state's: a moment differs by 0.78 μB. So one of the two isn't converged, or they are in different states. For that reason its figures, which follow, don't count as the crystal's values. States at the Fermi level, per eV and per atom of each element: Ba 5d 0.432, Rh 4d 0.068, As 4s 0.007 and As 4p 0.192. So the states there are 59% Ba 5d, 2% Rh 4d, 7% As 4p and 32% in other orbitals. The d shell of Ba is wide enough to take in part of its neighbours' states, so its share can be too high. All the states, of both spins, per eV and atom: 0.489 at the Fermi level. Below it they average 0.538 over 0.3 eV and 0.767 over 1.5 eV, and above it 0.678 and 1.066. Within 1.5 eV of the Fermi level, and averaged over about 0.1 eV, that density is highest (2.76) at the lower end of that range. It is lowest (0.22) at −0.70 eV.", "The remaining notes are on the crystal's structure and ground state.", "Started from a learned potential's guess instead, DFT relaxes the crystal into another form, with space group C2/m and 39.12 Å³ per atom, which is 36 meV per atom lower, and which the energy above the hull doesn't count.", "The magnetic order is undecided, since the lowest states are too close to rank with confidence. DFT often gives a metal weak moments that the real one lacks, so this one's may not be real."]}, "run_times": {"this_property": ["Our DFT code, r²SCAN single point with density of states, 4 runs (12 atoms, 576-point k-mesh for the density of states, spin-polarised): from 3.0 min (5×5×5 k-mesh) to 9.0 min (7×7×7 k-mesh) on 16 vCPUs (AMD EPYC), summing to 22 min.", "Of these, the runs added for the analysis of the shells (methods run: r²SCAN) used 3.2 vCPU-hours.", "Of these, the runs added for the analysis of the Fermi level (methods run: r²SCAN) used 2.6 vCPU-hours.", "A calculation may also rest on runs that weren't added for it."]}}